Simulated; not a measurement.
{"formula": "Ba3Sr7Ca2", "space_group": "Cmmm", "property": "orbital make-up of the electronic states", "method": {"name": "r²SCAN, with Löwdin's projections of the states", "program": "our DFT code", "known_error": "In our tests on 61 crystals, our DFT code and VASP agreed within 0.05 eV on a centre and 1 point on a share nine times in ten, but another choice of orbitals often changes a share by 10 to 60% of itself, and typically moves a centre by 0.1 eV, or by 0.3 for an early metal's d and 0.7 for a metal's p."}, "notes": ["Our DFT code projects the states on free atoms' orbitals, made orthogonal by Löwdin's method, and our own script averages over energy, so counts and shares are approximate.", "A shell's centre is the mean energy of the middle 80% of its filled states, over all its element's atoms, and its marks are the means around their 10% and 90% points. Its count includes its share of the bonds, so a formally empty shell has one too.", "Energies are from the Fermi level, and states are counted down to −17 eV. A shell may have gaps between its marks, so its centre is a mean and needn't be a level. Weight in a distant band can pull a mark far out, and the centre too.", "Densities of states are of both spins, and are converged to about 5%, except beside narrow peaks and in dips. Those at the Fermi level are averaged over about 0.1 eV, so beside a steep edge they take in its tail.", "The rest of the states lies in shells that aren't named, such as most elements' outer s, or in no orbital, as between the atoms. Most metals' empty p shells aren't projected on, so their neighbours' counts and shares take in part of that weight.", "The empty d shells of Ba, Sr and Ca are projected on for the shares, and not for the counts.", "The d shells of Ba, Sr and Ca are wide enough to take in part of the neighbours' states, so their weight at the Fermi level can be too high.", "These states are calculated without spin–orbit coupling, which would split Ba 5p."], "caution": "The crystal's structure or ground state is in some doubt; see the notes after the results.", "structure": {"cell": {"a": 7.014, "b": 45.491, "c": 4.34}, "sites": [["Ba", "2a", 0, 0, 0], ["Ba", "4i", 0, 0.1809, 0], ["Sr", "2c", 0.5, 0, 0.5], ["Sr", "4i", 0, 0.4269, 0], ["Sr", "4j", 0, 0.0915, 0.5], ["Sr", "4j", 0, 0.27, 0.5], ["Ca", "4j", 0, 0.3541, 0.5]], "relaxed_in": "r²SCAN", "starting_structure": "a calculated one from the Alexandria database"}, "values": {"filled_shells": {"Ba 5p": {"electrons_per_atom": 6.0, "centre_eV": -14.59, "lower_mark_eV": -14.7, "upper_mark_eV": -14.5}}, "states_at_the_fermi_level_per_eV_per_atom": 0.83, "mean_states_per_eV_per_atom_in_ranges_from_the_fermi_level": {"−1.5 to 0 eV": 0.91, "−0.3 to 0 eV": 0.98, "0 to 0.3 eV": 0.94, "0 to 1.5 eV": 1.6}, "shares_at_the_fermi_level_percent": {"Sr 4d": 45, "Ba 5d": 27, "Ca 3d": 11, "the rest": 17}, "states_at_the_fermi_level_per_eV_per_atom_of_its_element": {"Ba 5d": 0.9, "Sr 4d": 0.64, "Ca 3d": 0.52}}, "ground_state": {"method": "r²SCAN", "program": "our DFT code", "energy_above_hull_meV_per_atom": 60, "magnetic_order": "ferromagnetic", "kind_of_order_is_decided_in_this_method": false}, "notes_on_the_results": {"notes": ["Within 1.5 eV of the Fermi level the density of states, per eV and atom and averaged over about 0.1 eV, is highest (2.06) at +1.00 eV. Within 1.5 eV of the Fermi level it is lowest (0.63) at the lower end of that range.", "The remaining notes are on the crystal's structure and ground state.", "The magnetic order is undecided, since a rougher run with opposed spins, which are slight within the atomic spheres, ended near or below parallel spins and wasn't followed up. DFT often gives a metal weak moments that the real one lacks, so this one's may not be real."]}, "run_times": {"this_property": ["Our DFT code, r²SCAN single point with density of states, 2 runs (12 atoms, 200 k-points, 1,500-point k-mesh for the density of states, spin-polarised): 25 to 26 min each on 16 vCPUs (AMD EPYC).", "Our DFT code, r²SCAN single point with density of states, 2 runs (12 atoms, 768 k-points, 1,500-point k-mesh for the density of states, spin-polarised): 21 to 26 min each on 32 vCPUs (Intel Xeon).", "Our DFT code, r²SCAN single point with density of states, with its SCF unconverged, 2 runs (12 atoms, 768 k-points, 1,500-point k-mesh for the density of states, spin-polarised): 12 to 13 min each on 16 vCPUs (AMD EPYC).", "Together these used 45 vCPU-hours.", "Of these, the runs added for the analysis of the shells (methods run: r²SCAN) used 21 vCPU-hours.", "Of these, the runs added for the analysis of the Fermi level (methods run: r²SCAN) used 24 vCPU-hours.", "A calculation may also rest on runs that weren't added for it."]}}